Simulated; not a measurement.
{"formula": "K2DyHoSe4", "space_group": "P2/m", "property": "effective masses", "method": {"name": "r²SCAN+rVV10 without spin–orbit coupling or phonons, as the bare bands' conductivity masses, averaged over each edge's carriers at 300 K", "program": "Our DFT code and BoltzTraP2 26.3.1", "known_error": "We have no test with 4f electrons in the core, and in our tests against HSE06 with spin–orbit coupling, r²SCAN's mean masses were 8% off for the electrons of 12 semiconductors and 13% off for the holes of nine, which were mostly too light."}, "notes": ["A carrier's mass is the harmonic mean over directions.", "The distance to the next band is the least at one k-point, among the states within 0.1 eV of the edge.", "Real 4f levels, which are left out, can lie within the gap, and then take the place of a band edge.", "Coordinates of k are in the reciprocal axes of the conventional cell.", "The remaining notes are on the crystal's structure and ground state.", "Dy and Ho are calculated as trivalent, with their 4f electrons held in the core, so those moments and levels are left out. Their PAW files are pslibrary's, regenerated with an added f projector that was set by agreement with VASP.", "The gap in r²SCAN+rVV10 is usually too narrow, but the 4f levels that are left out, above all Pr's and Tb's, can really lie inside a wide gap, and make the real one narrower still."], "structure": {"cell": {"a": 7.2, "b": 4.155, "c": 7.923, "beta": 107.63}, "sites": [["K", "1a", 0, 0, 0], ["K", "1e", 0.5, 0.5, 0], ["Dy", "1f", 0, 0.5, 0.5], ["Ho", "1g", 0.5, 0, 0.5], ["Se", "2m", 0.2368, 0, 0.7073], ["Se", "2n", 0.2653, 0.5, 0.2932]], "relaxed_in": "r²SCAN+rVV10", "starting_structure": "a calculated one from the Alexandria database"}, "values": {"electron_mass_mₑ": 0.52, "electron_masses_by_direction_mₑ": {"along b": 0.45, "at 2° from a": 0.46, "at 2° from the normal to the ab plane": 0.72}, "electron_density_of_states_mass_mₑ": 1.3, "effective_density_of_conduction_states_at_300_K_per_cm3": 3.6e+19, "conduction_bottom_at": "zone-boundary point k = (0.5, 0.5, −0.5)", "distance_to_the_next_conduction_band_eV": 0.0, "hole_mass_mₑ": 0.69, "hole_masses_by_direction_mₑ": {"along b": 0.5, "along a": 0.5, "normal to the ab plane": 3.0}, "hole_density_of_states_mass_mₑ": 1.3, "effective_density_of_valence_states_at_300_K_per_cm3": 3.8e+19, "valence_top_at": "Γ", "distance_to_the_next_valence_band_eV": 0.0}, "ground_state": {"method": "r²SCAN+rVV10", "program": "our DFT code", "energy_above_hull_meV_per_atom": 0, "magnetic_order_without_4f_moments": "none"}, "notes_on_the_results": {"notes": ["The conduction band comes within 0.02 eV of its bottom at Γ too.", "Two bands meet at the valence top, to within 5 meV."]}, "run_times": {"this_property": ["Our DFT code, r²SCAN+rVV10 single point with band energies, 5 runs (8 atoms, 48 k-points): from 4 s (bands at 74 k-points) to 16 s (bands at 320 k-points) on 16 vCPUs, summing to 54 s.", "BoltzTraP2, band interpolation and Boltzmann transport (8 atoms, 5 bands, 573 irreducible k-points): 5 s on 4 vCPUs (Intel Xeon).", "Together these used 15 vCPU-minutes."]}}